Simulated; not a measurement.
{"material": "amorphous Ge₂₆Te₄₀Se₃₄", "nominal_atomic_percent": {"Ge": 26.0, "Se": 34.0, "Te": 40.0}, "how_its_cells_were_made": "A learned potential (a NEP) cooled 6 melts of about 100 atoms (starting temperature 1200 K) at 0.7 K/ps, under 0.3 GPa, and another, PET-MAD, annealed them. VASP, in r²SCAN+rVV10 without spin, then relaxed each glass's atoms and volume at 0 K. The melts were cooled under a load, which was chosen to bring six trial glasses near their measured densities. So fast a quench leaves more disorder than a real glass has, and the composition may really crystallise or unmix.", "cell": "Number 2 of 6. One cell's values scatter about the glass's.", "atoms_in_the_cell": {"Ge": 26, "Se": 34, "Te": 40}, "structure": {"method": "A learned potential's quench, last relaxed in r²SCAN+rVV10 by our DFT code.", "cubic_cell_side_angstrom": 14.873, "positions_angstrom": {"Ge": [[3.02, 13.9, 1.16], [14.83, 6.62, 3.12], [3.5, 14.62, 4.59], [3.35, 5.93, 3.06], [5.53, 9.93, 12.72], [9.45, 3.41, 6.53], [4.59, 13.43, 12.86], [2.09, 11.29, 7.93], [8.56, 10.69, 0.5], [0.78, 7.93, 9.49], [9.21, 2.06, 12.83], [0.72, 3.07, 9.96], [11.05, 0.36, 1.73], [0.22, 9.0, 6.21], [11.97, 4.87, 4.7], [8.48, 4.32, 13.49], [9.55, 11.18, 3.53], [9.8, 12.51, 9.72], [7.03, 8.52, 3.05], [10.92, 11.19, 12.51], [12.76, 1.31, 14.25], [6.32, 2.98, 10.73], [13.43, 8.62, 12.63], [9.0, 13.11, 6.41], [12.94, 2.7, 7.75], [2.06, 10.91, 13.57]], "Se": [[11.87, 14.03, 14.71], [2.53, 11.57, 0.93], [0.07, 7.09, 11.63], [5.86, 11.87, 14.1], [13.74, 3.75, 5.76], [1.51, 5.57, 4.62], [3.99, 0.33, 14.29], [4.76, 13.73, 2.8], [10.99, 10.88, 14.82], [0.16, 11.33, 6.56], [10.07, 3.51, 4.23], [9.36, 9.01, 2.41], [2.67, 13.56, 8.35], [13.91, 7.77, 7.87], [3.64, 2.15, 4.5], [1.27, 13.88, 4.32], [12.9, 5.35, 2.57], [5.6, 10.24, 2.72], [10.76, 1.79, 7.66], [8.46, 1.98, 10.56], [1.55, 10.14, 9.96], [12.45, 2.31, 1.5], [13.45, 4.12, 9.61], [5.9, 14.21, 11.08], [8.25, 0.26, 14.03], [11.58, 2.28, 12.4], [7.86, 13.08, 8.48], [8.35, 12.63, 2.17], [11.58, 14.27, 3.85], [2.6, 12.53, 11.93], [8.79, 11.85, 11.79], [8.54, 10.88, 5.63], [3.88, 10.44, 6.63], [11.08, 6.86, 5.67]], "Te": [[6.79, 7.29, 5.28], [7.73, 0.01, 4.94], [0.93, 0.25, 2.1], [14.49, 0.59, 7.72], [3.26, 8.68, 13.07], [14.38, 10.71, 13.92], [11.97, 5.07, 13.53], [2.74, 6.27, 8.91], [11.44, 10.88, 8.49], [1.69, 2.4, 7.63], [11.57, 13.14, 6.87], [7.42, 8.29, 13.49], [11.17, 14.57, 10.43], [1.13, 7.03, 0.82], [12.87, 12.86, 11.78], [5.44, 10.27, 10.11], [5.9, 4.16, 13.05], [8.6, 1.32, 1.43], [2.46, 4.56, 11.17], [3.41, 8.38, 2.11], [10.08, 5.69, 7.69], [0.32, 0.74, 11.1], [2.76, 8.16, 6.23], [4.71, 13.84, 6.79], [9.82, 5.79, 11.84], [8.92, 5.38, 0.95], [6.75, 6.61, 10.83], [13.94, 8.92, 3.92], [4.72, 2.56, 2.23], [2.76, 4.35, 1.08], [11.35, 9.0, 11.12], [7.14, 2.2, 6.75], [12.4, 7.53, 14.73], [5.82, 5.02, 3.77], [7.63, 8.81, 9.4], [4.42, 1.27, 10.35], [6.16, 4.62, 8.71], [6.44, 6.65, 1.05], [12.08, 11.85, 3.28], [0.39, 1.7, 13.71]]}}, "density": {"method": "The volume that VASP's r²SCAN+rVV10 gave after the learned potential's quench.", "known_error": "It was about 4% under the measured density in 32 chalcogenide glasses and films.", "g_per_cm3": 4.88}, "thermal_conductivity": {"method": "Calculated by the harmonic theory of Allen and Feldman, in r²SCAN+rVV10 without spin, by our plane-wave PAW DFT code. That relaxed the cell's atoms again at its volume, to 0.003 eV/Å, and found its force constants by perturbation theory, at 300 eV and Γ. They were interpolated to 4×4×4 wavevectors, with the long-ranged forces of the Born charges. A mode's diffusivity sums its couplings to the others by the heat flux, and we gave that sum's delta function a Gaussian's standard deviation of 0.32 meV, which is four spacings of the lower half of the modes. The modes have Bose–Einstein statistics, and the structure is frozen at every temperature. Anharmonicity, the long free paths of sound waves, any electrons' heat and a film's interfaces are left out.", "known_error": "It usually reads low, and it failed its check on changes. For about 35 chalcogenide glasses and films at room temperature, it gave a median of about 0.75 of the measured value, and 0.6 to 1.15 for eight in ten. Most bulk selenides read about 0.7, as did Ge₂Sb₂Te₅, the best-measured film, while one laboratory's films and two Te-rich glasses mostly read high. It followed the changes among bulk Ge–Ga–Se glasses, but among like tellurides it did worse than assuming none. Other temperatures are unchecked, and many such glasses soften or crystallise below 600 K.", "at_300_k_w_per_m_k": 0.116, "along_x_y_and_z_at_300_k_w_per_m_k": [0.0915, 0.128, 0.129], "by_temperature_w_per_m_k": {"100 K": 0.109, "150 K": 0.113, "200 K": 0.115, "250 K": 0.116, "300 K": 0.116, "400 K": 0.117, "500 K": 0.117, "600 K": 0.117}, "notes_on_the_results": {"cautions": ["It had an imaginary mode of 1.9 cm⁻¹ at Γ, and was pushed along that and relaxed again."]}}, "dielectric_response": {"method": "Perturbation theory in r²SCAN+rVV10 by our DFT code, on one shifted k-point, with the ions' part from the harmonic modes at Γ. One soft mode can dominate that part in a cell.", "known_error": "These weren't checked against measurements, and defect levels in a quenched cell's gap can inflate them. In 99 chalcogenide cells the electronic constant was a median 6% above that of a method in VASP, and the static one 9%. In this cell, the program warned that the k-points may be too few for this response.", "electronic_dielectric_constant": 9.68, "static_dielectric_constant": 16.1, "mean_born_charges_e": {"Ge": 2.34, "Se": -1.41, "Te": -0.32}}, "run_times": ["r²SCAN+rVV10 relaxation, perturbation theory with a field and Allen–Feldman sums in our DFT code (100 atoms): 6,481 s on 16 vCPUs (AMD EPYC)."]}